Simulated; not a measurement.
{"formula": "PrCoGe3", "space_group": "I4mm", "property": "Bader charges", "method": {"name": "r²SCAN, with Bader's analysis of the density", "program": "our DFT code", "known_error": "In our tests on ten compounds of lanthanides with 4f in the core, our DFT code's charge on the lanthanide was 0.03 to 0.08 e higher than VASP's, and no other element's differed by more."}, "notes": ["Sites are numbered by element in the order of the structure's list, and are given only where an element's atoms differ by 0.05 e or more.", "A Bader charge is not an oxidation state: in a salt it's usually smaller, and in an alloy it also counts how the atoms share the space.", "Our own script averages the atoms' charges, and gives any maximum of the density on a bond between two like atoms of a non-metal or metalloid to those atoms.", "Electrons between the atoms, as in an electride, count as an atom's unless the density has a maximum there.", "The remaining notes are on the crystal's structure and ground state.", "Pr is calculated as trivalent, with its 4f electrons held in the core, so their moment and levels are left out. Its PAW file is pslibrary's, regenerated with an added f projector that was set by agreement with VASP."], "caution": "The crystal's structure or ground state is in some doubt; see the notes after the results.", "values": {"mean_charges_e": {"Pr": 1.55, "Co": -0.45, "Ge": -0.37}, "charges_of_unlike_sites_e": {"Ge1": -0.58, "Ge2": -0.26}, "mean_basin_volumes_Å3": {"Pr": 20.0, "Co": 14.2, "Ge": 19.1}}, "structure": {"cell": {"a": 4.315, "c": 9.836}, "sites": [["Pr", "2a", 0, 0, 0], ["Co", "2a", 0, 0, 0.3337], ["Ge", "2a", 0, 0, 0.5655], ["Ge", "4b", 0, 0.5, 0.2416]], "relaxed_in": "r²SCAN", "starting_structure": "a calculated one from the Materials Project"}, "ground_state": {"method": "r²SCAN", "program": "our DFT code", "energy_above_hull_meV_per_atom": 0, "magnetic_order_without_4f_moments": "none"}, "notes_on_the_results": {"notes": ["The remaining notes are on the crystal's structure and ground state.", "Learned potentials relaxed some other structures of this formula and put them higher, and DFT didn't calculate them, so one may still be lower."]}, "run_times": {"this_property": ["Our DFT code, r²SCAN single point with Bader charges (5 atoms, 972 k-points): 29 s on 4 vCPUs (AMD EPYC)."]}}